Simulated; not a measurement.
{"formula": "BaCa(BO3)F", "space_group": "Cm", "property": "surface energy and band edges", "of": {"face": "(1 1 0)", "terminations": ["O, with Ba at 0.64 Å beneath it as cut", "O, with Ba at 0.88 Å beneath it as cut"]}, "method": {"name": "r²SCAN on a slab", "program": "dft"}, "notes": ["The slab's two sides differ, so its energy and stress are their means, and any pair of numbers is in the order of the terminations.", "The slab is bare and stoichiometric. A learned potential (PET-OMat) chose its cut.", "The remaining notes are on the crystal's structure and ground state.", "The gap in r²SCAN is typically 20 to 30% too narrow, by our tests."], "caution": "Some of these results are doubtful; see the notes after them.", "structure": {"cell": {"a": 8.765, "b": 15.895, "c": 4.416, "beta": 90.7}, "sites": [["Ba", "2a", 0, 0, 0], ["Ba", "4b", 0.0787, 0.3493, 0.9376], ["Ca", "2a", 0.3355, 0, 0.4915], ["Ca", "4b", 0.4087, 0.3056, 0.438], ["B", "2a", 0.7094, 0, 0.4642], ["B", "4b", 0.2192, 0.1629, 0.4529], ["O", "2a", 0.5911, 0, 0.6681], ["O", "4b", 0.1203, 0.0951, 0.4675], ["O", "4b", 0.1611, 0.244, 0.4469], ["O", "4b", 0.2696, 0.4252, 0.3634], ["O", "4b", 0.3756, 0.1508, 0.445], ["F", "2a", 0.3102, 0, 0.9904], ["F", "4b", 0.4001, 0.3069, 0.9365]], "relaxed_in": "r²SCAN", "starting_structure": "a calculated one from the Alexandria database", "slab": {"atoms": 63, "thickness_A": 23.0, "surface_cell": {"a": 4.42, "b": 9.08, "gamma": 90.3}}}, "values": {"mean_surface_energy_J_per_m2": null, "ionisation_energy_eV": null, "electron_affinity_eV": null}, "ground_state": {"method": "r²SCAN", "program": "dft", "energy_above_hull_meV_per_atom": 7, "magnetic_order": "none"}, "notes_on_the_results": {"notes": ["As cut, the slab has an electric field inside, from a polar cut or from charge that passes between its sides, and it wasn't relaxed. Another termination of this face needn't have one. Such a field tilts a slab's levels, and makes its energy depend on its thickness. So its figures are unreliable, and none is given as a value.", "The cut breaks 10.0 Ba–O (2.84 to 2.89 Å), 7.5 Ca–O (2.28 to 2.44 Å) and 5.0 Ba–F (2.90 to 3.20 Å) bonds per nm², for the two new faces together."], "on_the_method": {"known_error": "None applies, since it gives no value."}}, "run_times": {"this_property": ["The learned potential PET-OMat, first guess at the structure, which DFT may not use (21 atoms): 11 s on 4 vCPUs (AMD EPYC).", "The learned potential PET-OMat, screening and relaxations of candidate slabs, 5 runs (at most 128 atoms): from 3.7 min (1 face) to 19 min (12 faces) on 16 vCPUs, summing to 38 min.", "r²SCAN single point, 26 runs: from 21 s (42 atoms, 36 k-points) to 21 min (210 atoms, 24 k-points, cell with vacuum) on 16 vCPUs, summing to 1.8 h.", "r²SCAN single point, 5 runs: from 33 s to 53 s (both of those: 21 atoms, 60 k-points) on 4 vCPUs (Intel Xeon), summing to 3.5 min.", "r²SCAN relaxation in a fixed cell, 4 runs (cell with vacuum): from 34 s (42 atoms, 8 k-points, 8 steps) to 5.2 min (210 atoms, 2 k-points, 8 steps) on 16 vCPUs, summing to 8.2 min.", "r²SCAN single point with band energies, 2 runs (cell with vacuum): 2.2 min (63 atoms, 15 k-points, bands at 35 k-points) and 16 min (210 atoms, 6 k-points, bands at 14 k-points) on 16 vCPUs (Intel Xeon).", "r²SCAN single point with band energies, 2 runs (21 atoms, bands at 1 k-point): 17 s (20 k-points) and 20 s (32 k-points) on 4 vCPUs (Intel Xeon).", "HSE06 single point with band energies (21 atoms, 20 k-points, bands at 1 k-point): 31 s on 16 vCPUs (Intel Xeon).", "HSE06 single point, 2 runs (cell with vacuum): 71 s (42 atoms, 6 k-points) and 2.6 min (126 atoms, 2 k-points) on 16 vCPUs.", "Together these used 48 vCPU-hours.", "These runs were for 8 cuts of its faces together."]}}